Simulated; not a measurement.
{"formula": "Sb2(PO4)3", "space_group": "R-3", "property": "magnetic ordering temperature, exchange couplings and magnons", "method": {"name": "r²SCAN fit to collinear orders' energies, with a classical Monte Carlo", "program": "The DFT code and UppASD 6.0.2", "known_error": "Our tests had too few crystals with such spins to give its error."}, "notes": ["These values belong to the calculated collinear order, which may well not be the real one, and another order would have others.", "The couplings are from the energies of collinear orders, with the relaxed crystal held. 11 runs were made, in cells of up to 68 atoms. The k-meshes have 24 to 50 points.", "The model leaves out anisotropy, which can hold a collinear order against a small gain.", "The Curie–Weiss temperature is much rougher than an ordering temperature, and can have the wrong sign where couplings compete.", "A coupling's neighbours are the number of such pairs that an atom of its first site has, on average.", "With the same couplings, quantum spins S would have mean-field and Curie–Weiss temperatures (S + 1)/S times as large as these classical ones.", "An element's sites are numbered as they come in the structure.", "The values leave out spin–orbit coupling.", "The remaining notes are on the crystal's structure and ground state.", "r²SCAN can choose the wrong magnetic order, or give one to a crystal that really has none."], "caution": "Some of these results are doubtful; see the notes after them.", "values": {"curie_temperature_K": null, "mean_field_temperature_K": null, "curie_weiss_temperature_K": 0.93, "model_keeps_the_order": false, "magnon_bandwidth_meV": null, "mean_spins_with_what_they_induce_μB": {"Sb1": 1.0}, "chief_couplings": [{"pair": "Sb1–Sb1", "distance_Å": 4.96, "neighbours": 3, "J_meV": 0.97}, {"pair": "Sb1–Sb1", "distance_Å": 8.37, "neighbours": 6, "J_meV": -0.34}, {"pair": "Sb1–Sb1", "distance_Å": 9.01, "neighbours": 6, "J_meV": -0.1}]}, "structure": {"cell": {"a": 8.367, "c": 22.807}, "sites": [["Sb", "6c", 0, 0, 0.1416], ["Sb", "6c", 0, 0, 0.3456], ["P", "18f", 0.0042, 0.2983, 0.2512], ["O", "18f", 0.0265, 0.232, 0.1915], ["O", "18f", 0.0454, 0.836, 0.0842], ["O", "18f", 0.0822, 0.8624, 0.7037], ["O", "18f", 0.0851, 0.8655, 0.3946]], "relaxed_in": "r²SCAN", "starting_structure": "a calculated one from the Materials Project"}, "ground_state": {"method": "r²SCAN", "program": "dft", "energy_above_hull_meV_per_atom": 35, "magnetic_order": "ferromagnetic", "kind_of_order_is_decided_in_this_method": false}, "notes_on_the_results": {"notes": ["No d or f shell in it has a moment of over 0.25 μB, so the model takes the atoms with the largest moments for its spins. Such moments needn't act as rigid spins, so its temperatures may be far off.", "They are fitted to E = −Σ J e·e over pairs of unit vectors, so a positive J favours parallel spins. There are 4 couplings, out to 9.0 Å, which take in those of longer bonds. Of the couplings, 1 is too small to tell from none, and taken as none. The fit misses the energies by 0.02 meV per spin, where those energies span 3.7 meV per spin. One of the orders lies 0.82 meV per spin below the calculated order.", "All of one atom's couplings add up to: Sb1 +0.24 meV.", "Cooled in UppASD, the model ends in a spiral or canted state, 0.90 meV per spin below this order. That gain is 88.1% of the cooled state's energy. In that state the Sb1–Sb1 pairs at 4.96 Å that are parallel in this order have a mean cosine of +0.58, and the Sb1–Sb1 pairs at 8.37 Å that are parallel in this order have a mean cosine of +0.01.", "In a classical Monte Carlo (UppASD) the cooled state orders at 2.5 K, against 7.8 K in mean field. Since that state isn't the collinear order that was calculated, neither of its temperatures is given as a value. In one direction the order has next to no stiffness, so the Monte Carlo's figure depends much on the shape of the sample that was simulated, and isn't given as a value.", "The remaining notes are on the crystal's structure and ground state.", "The magnetic order is undecided, since the lowest states are too close to rank with confidence.", "The gap depends on the order: in r²SCAN and on the same k-points, another state, with opposed spins and no net moment, has a gap that is 0.14 eV wider.", "In r²SCAN, a gap as narrow as this crystal's is often half the real one, or less.", "By the formula's charges, its Sb has a partly filled s shell, so in the real crystal those ions may split into two valences, and have no moments. In our tests the lowest forms of BaBiO₃, SrBiO₃ and BiO₂ had two Bi sites and no moments."]}, "run_times": {"this_property": ["r²SCAN single point, 11 runs (spin-polarised): from 12 s (34 atoms, 50 k-points) to 43 s (68 atoms, 24 k-points) on 16 vCPUs (AMD EPYC), summing to 4.8 min.", "UppASD, classical Heisenberg Monte Carlo temperature scan with the model's ground state (2 spins and 15 couplings per cell, supercells of some thousands of spins): 38 s on 16 vCPUs (AMD EPYC).", "Together these used 87 vCPU-minutes."]}}